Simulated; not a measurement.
{"series": "Ions by the loss of Me from SiMeₙEt, in the gas", "what_changes": "the number of Me ligands, n", "about": "These values are gathered from the members' own records, and the series may have further members that aren't given here. A pair of members is compared in the methods that have both. The methods disagree on it if two put it in opposite orders, each by more than any stated margin, and it's otherwise too close to tell if one is within that margin. Signs are counted likewise. A percentage is null where the mean size is within the margin. Agreement between methods doesn't show that they're right.", "quantities": [{"quantity": "the threshold at 0 K of dissociative attachment, with the electron on what is lost, in eV", "methods_and_checks": ["A threshold is the least energy that an electron has to bring for the parts at rest, with no barrier or resonance calculated, and a negative one means that the step gives out energy. Single points in PySCF, in a triple-zeta basis with diffuse functions (quadruple zeta for CCSD(T)), on ωB97X-D3(BJ) structures, with a shared spin–orbit shift and, unless the value is vertical, zero-point energy. A member may never have been made. Each ion has the lowest form that any start reached. Other isomers weren't searched for, and may lie lower. Thresholds of attachment aren't checked against measurements."], "members": [{"member": "e⁻ + SiMeEt → SiEt + CH3⁻", "ωB97M-V": 3.18, "PBE0-D3(BJ)": 3.14, "r²SCAN-D4": 3.04, "B2GP-PLYP-D3(BJ)": 3.12, "CCSD(T)": 3.09}, {"member": "e⁻ + SiMe2Et → SiMeEt + CH3⁻", "ωB97M-V": 2.51, "PBE0-D3(BJ)": 2.89, "r²SCAN-D4": 2.92, "B2GP-PLYP-D3(BJ)": 2.72, "CCSD(T)": 2.58}, {"member": "e⁻ + SiMe3Et → SiMe2Et + CH3⁻", "ωB97M-V": 3.97, "PBE0-D3(BJ)": 3.86, "r²SCAN-D4": 3.75, "B2GP-PLYP-D3(BJ)": 3.9, "CCSD(T)": 3.88}], "agreement": {"margin": 0.05, "all methods": {"on_each_member's_sign": {"agree": 3, "disagree": 0}, "on_each_pair's_order": {"agree": 3, "disagree": 0}}, "PBE0-D3(BJ) against ωB97M-V": {"on_each_member's_sign": {"agree": 3, "disagree": 0}, "on_each_pair's_order": {"agree": 3, "disagree": 0}, "mean_difference": 0.0767, "mean_absolute_difference_as_percent_of_the_mean_size": 5.5, "mean_absolute_difference_in_changes_between_members_as_percent_of_their_mean_size": 33.6}, "r²SCAN-D4 against ωB97M-V": {"on_each_member's_sign": {"agree": 3, "disagree": 0}, "on_each_pair's_order": {"agree": 3, "disagree": 0}, "mean_difference": 0.0167, "mean_absolute_difference_as_percent_of_the_mean_size": 8.0, "mean_absolute_difference_in_changes_between_members_as_percent_of_their_mean_size": 43.2}, "B2GP-PLYP-D3(BJ) against ωB97M-V": {"on_each_member's_sign": {"agree": 3, "disagree": 0}, "on_each_pair's_order": {"agree": 3, "disagree": 0}, "mean_difference": 0.0267, "mean_absolute_difference_as_percent_of_the_mean_size": 3.5, "mean_absolute_difference_in_changes_between_members_as_percent_of_their_mean_size": 19.2}, "CCSD(T) against ωB97M-V": {"on_each_member's_sign": {"agree": 3, "disagree": 0}, "on_each_pair's_order": {"agree": 3, "disagree": 0}, "mean_difference": -0.0367, "mean_absolute_difference_as_percent_of_the_mean_size": 2.6, "mean_absolute_difference_in_changes_between_members_as_percent_of_their_mean_size": 11.0}}}, {"quantity": "the threshold at 0 K of dissociative ionisation, in eV", "methods_and_checks": ["A threshold is the least energy that an electron has to bring for the parts at rest, with no barrier or resonance calculated, and a negative one means that the step gives out energy. Single points in PySCF, in a triple-zeta basis with diffuse functions (quadruple zeta for CCSD(T)), on ωB97X-D3(BJ) structures, with a shared spin–orbit shift and, unless the value is vertical, zero-point energy. A member may never have been made. Each ion has the lowest form that any start reached. Other isomers weren't searched for, and may lie lower. The check that follows covers only the members that are marked as within it. On 16 measured thresholds of dissociative ionisation (of halomethanes, three hydrides and three carbonyls), ωB97M-V is off by a mean of 0.25 eV (2.1%), which passes the limit of 3% that was set beforehand, as do its trends."], "members": [{"member": "e⁻ + SiMeEt → SiEt⁺ + CH3 + 2 e⁻", "ωB97M-V": 9.81, "PBE0-D3(BJ)": 9.87, "r²SCAN-D4": 9.78, "B2GP-PLYP-D3(BJ)": 9.84, "CCSD(T)": 9.97}, {"member": "e⁻ + SiMe2Et → SiMeEt⁺ + CH3 + 2 e⁻", "ωB97M-V": 10.2, "PBE0-D3(BJ)": 10.27, "r²SCAN-D4": 10.15, "B2GP-PLYP-D3(BJ)": 10.2, "CCSD(T)": 10.37}, {"member": "e⁻ + SiMe3Et → SiMe2Et⁺ + CH3 + 2 e⁻", "ωB97M-V": 10.0, "PBE0-D3(BJ)": 9.94, "r²SCAN-D4": 9.83, "B2GP-PLYP-D3(BJ)": 9.93, "CCSD(T)": 10.11}], "agreement": {"margin": 0.05, "all methods": {"on_each_member's_sign": {"agree": 3, "disagree": 0}, "on_each_pair's_order": {"agree": 2, "disagree": 0, "too_close_to_tell": 1}}, "PBE0-D3(BJ) against ωB97M-V": {"on_each_member's_sign": {"agree": 3, "disagree": 0}, "on_each_pair's_order": {"agree": 3, "disagree": 0}, "mean_difference": 0.0233, "mean_absolute_difference_as_percent_of_the_mean_size": 0.6, "mean_absolute_difference_in_changes_between_members_as_percent_of_their_mean_size": 33.3}, "r²SCAN-D4 against ωB97M-V": {"on_each_member's_sign": {"agree": 3, "disagree": 0}, "on_each_pair's_order": {"agree": 2, "disagree": 0, "too_close_to_tell": 1}, "mean_difference": -0.0833, "mean_absolute_difference_as_percent_of_the_mean_size": 0.8, "mean_absolute_difference_in_changes_between_members_as_percent_of_their_mean_size": 35.9}, "B2GP-PLYP-D3(BJ) against ωB97M-V": {"on_each_member's_sign": {"agree": 3, "disagree": 0}, "on_each_pair's_order": {"agree": 3, "disagree": 0}, "mean_difference": -0.0133, "mean_absolute_difference_as_percent_of_the_mean_size": 0.3, "mean_absolute_difference_in_changes_between_members_as_percent_of_their_mean_size": 25.6}, "CCSD(T) against ωB97M-V": {"on_each_member's_sign": {"agree": 3, "disagree": 0}, "on_each_pair's_order": {"agree": 3, "disagree": 0}, "mean_difference": 0.147, "mean_absolute_difference_as_percent_of_the_mean_size": 1.5, "mean_absolute_difference_in_changes_between_members_as_percent_of_their_mean_size": 15.4}}}, {"quantity": "the threshold at 0 K of dissociative attachment, with the electron on what remains, in eV", "methods_and_checks": ["A threshold is the least energy that an electron has to bring for the parts at rest, with no barrier or resonance calculated, and a negative one means that the step gives out energy. Single points in PySCF, in a triple-zeta basis with diffuse functions (quadruple zeta for CCSD(T)), on ωB97X-D3(BJ) structures, with a shared spin–orbit shift and, unless the value is vertical, zero-point energy. A member may never have been made. Each ion has the lowest form that any start reached. Other isomers weren't searched for, and may lie lower. Thresholds of attachment aren't checked against measurements."], "members": [{"member": "e⁻ + SiMeEt → SiEt⁻ + CH3", "ωB97M-V": 2.47, "PBE0-D3(BJ)": 2.1, "r²SCAN-D4": 1.85, "B2GP-PLYP-D3(BJ)": 2.26, "CCSD(T)": 2.24}, {"member": "e⁻ + SiMe2Et → SiMeEt⁻ + CH3", "ωB97M-V": 2.19, "PBE0-D3(BJ)": 2.22, "r²SCAN-D4": 2.07, "B2GP-PLYP-D3(BJ)": 2.21, "CCSD(T)": 2.13}, {"member": "e⁻ + SiMe3Et → SiMe2Et⁻ + CH3", "ωB97M-V": 3.05, "PBE0-D3(BJ)": 3.02, "r²SCAN-D4": 2.87, "B2GP-PLYP-D3(BJ)": 3.02, "CCSD(T)": 2.96}], "agreement": {"margin": 0.05, "all methods": {"on_each_member's_sign": {"agree": 3, "disagree": 0}, "on_each_pair's_order": {"agree": 2, "disagree": 1}}, "PBE0-D3(BJ) against ωB97M-V": {"on_each_member's_sign": {"agree": 3, "disagree": 0}, "on_each_pair's_order": {"agree": 2, "disagree": 1}, "mean_difference": -0.123, "mean_absolute_difference_as_percent_of_the_mean_size": 5.6, "mean_absolute_difference_in_changes_between_members_as_percent_of_their_mean_size": 46.5}, "r²SCAN-D4 against ωB97M-V": {"on_each_member's_sign": {"agree": 3, "disagree": 0}, "on_each_pair's_order": {"agree": 2, "disagree": 1}, "mean_difference": -0.307, "mean_absolute_difference_as_percent_of_the_mean_size": 11.9, "mean_absolute_difference_in_changes_between_members_as_percent_of_their_mean_size": 58.1}, "B2GP-PLYP-D3(BJ) against ωB97M-V": {"on_each_member's_sign": {"agree": 3, "disagree": 0}, "on_each_pair's_order": {"agree": 2, "disagree": 0, "too_close_to_tell": 1}, "mean_difference": -0.0733, "mean_absolute_difference_as_percent_of_the_mean_size": 3.4, "mean_absolute_difference_in_changes_between_members_as_percent_of_their_mean_size": 26.7}, "CCSD(T) against ωB97M-V": {"on_each_member's_sign": {"agree": 3, "disagree": 0}, "on_each_pair's_order": {"agree": 3, "disagree": 0}, "mean_difference": -0.127, "mean_absolute_difference_as_percent_of_the_mean_size": 4.9, "mean_absolute_difference_in_changes_between_members_as_percent_of_their_mean_size": 19.8}}}]}